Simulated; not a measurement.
{"material": "HfO2 with Y on 3.12% of the cation sites and P on 3.12% of the cation sites, stress-free", "wanted": "its permittivity, stiffness and piezoelectric constants", "series": ["HfO2 with 1 Y on cation sites and 1 X on cation sites, in a cell of 32 formula units, stress-free: the element X changes", "Fluorite oxides with 1 Y on cation sites and 1 P on cation sites, in a cell of 32 formula units, stress-free: the host changes", "HfO2 with 1 X on cation sites and 1 P on cation sites, in a cell of 32 formula units, stress-free: the element X changes", "HfO2 with n Y on cation sites and n P on cation sites, in a cell of 32 formula units, stress-free: the number n changes"], "method": "Plane-wave PAW DFT in our DFT code, at 0 K, in a neutral periodic cell of 32 formula units, Hf30YPO64, with a smooth cutoff centred at 570 eV (510 in HSE06). Structures were searched with the learned potential PET-MAD, and relaxed on the forces of r²SCAN+rVV10. The cations are in one fixed quasi-random arrangement. The search for the tetragonal phase leans against forms in which Hf and Zr lose their eighth bond, so such a form can lie lower. The cell's edges are relaxed and its angles held, but for the monoclinic one. Values in r²SCAN, PBEsol, LDA and HSE06 are each relaxed again in that functional, on its own lattice. Gaps are between the last filled and the first empty level on four k-points that include Γ, after a search for lower electronic states. Optical permittivities and Born charges are by perturbation theory, on k-points that our DFT code refines. The ions' harmonic response, the stiffness and the Berry phases are by finite differences on the k-point (¼, ¼, ¼), and in HSE06 on those four points.", "definitions": "Permittivities are relative and at fixed strain, stiffnesses are at fixed field, and piezoelectric constants are the proper ones. All are those of one domain, with no part from moving walls, hopping defects or a change of phase. Axes 1, 2 and 3 are x, y and z, which lie along or near each cell's a, b and c. In the polar phase a is the long axis, and c points along the polarisation as counted from the fluorite structure. The tetragonal phase has a cell like the fluorite's, and its fourfold axis is that of its largest shift, which is usually a. d33f is along c, with the plane across it clamped. A mean is a third of the trace. The effective polar frequency is that at which one vibration with all the Born charges' strength would give the ions' part of the permittivity. The shifts are means along axis 3, for a field or a strain along it, and linearity is tested only there. Coordinations are Hoppe's effective ones.", "known_errors": ["Mean errors of r²SCAN+rVV10 against measurements at room temperature, with marks that were set beforehand: monoclinic and polar fluorites' static permittivity, 17% on 4 values (mark 25%); bulk yttria-stabilised zirconia's static permittivity, 21% on 4 values (mark 20%) and 44% on 1 change with doping, which misses; doped tetragonal and cubic films' static permittivity, 41% on 6 values (mark 25%), which misses; yttria-stabilised zirconia's optical permittivity, 9% on 1 value (mark 10%).", "For HfO2 and its alloys alone, the sizes were off by these amounts: static permittivity −31 to +145% (8 values).", "For ZrO2 and its alloys alone, the sizes were off by these amounts: static permittivity −11 to +27% (6 values); optical permittivity +9% (1 value).", "Laboratories differ by up to about half on these permittivities. Stiffnesses, piezoelectric constants, strained films and uncompensated vacancies weren't checked against measurements.", "Against denser k-meshes, in one or two doped cells, the semilocal permittivities, stiffnesses and e33 moved by 0.2% at most, and the shears' e by under 2%, but the one k-point splits tetragonal HfO2's two equal principal values by up to 6%.", "In 16 polar cells VASP, along our DFT code's patterns of shifts, differed on average by 2.9% in the ions' part of ε33, 3.7% in e33 and 0.6% in C33.", "In 3 doped hafnias, the standard deviation between two or three quasi-random arrangements was 0 to 2% in the monoclinic phase's mean static permittivity, 1 to 5% in the polar one's, 18 to 39% in the tetragonal one's and 7 to 43% in e33.", "In 5 doped zirconias, the standard deviation between two or three quasi-random arrangements was 0 to 1% in the monoclinic phase's mean static permittivity, 1 to 10% in the polar one's, 2 to 7% in the tetragonal one's and 3 to 32% in e33."], "doubts": ["Some of these results are doubtful; see the notes after them."], "phases": {"polar orthorhombic (Pca2₁)": {"mean_static_permittivity": {"r²SCAN+rVV10": 21.3, "r²SCAN": 22.1, "PBEsol": 22.7, "LDA": 21.4, "HSE06": 21.5}, "static_permittivity_11_22_33": {"r²SCAN+rVV10": [18.7, 22.6, 22.7], "r²SCAN": [19.2, 23.5, 23.8], "PBEsol": [19.9, 24.4, 23.8], "LDA": [19.0, 23.1, 22.2], "HSE06": [18.5, 22.6, 23.4]}, "mean_optical_permittivity": {"r²SCAN+rVV10": 4.64, "r²SCAN": 4.61, "PBEsol": 5.04, "LDA": 5.06, "HSE06": 4.33}, "e33_C_per_m2": {"r²SCAN+rVV10": -1.22, "r²SCAN": -1.14, "PBEsol": -1.15, "LDA": -1.29, "HSE06": -1.17}, "e31_C_per_m2": {"r²SCAN+rVV10": -1.66, "r²SCAN": -1.97, "PBEsol": -1.65, "LDA": -1.35, "HSE06": -2.03}, "e32_C_per_m2": {"r²SCAN+rVV10": -1.44, "r²SCAN": -1.5, "PBEsol": -1.41, "LDA": -1.35, "HSE06": -1.5}, "e15_C_per_m2": {"r²SCAN+rVV10": -0.2, "r²SCAN": -0.27, "PBEsol": -0.19, "LDA": -0.12, "HSE06": -0.29}, "e24_C_per_m2": {"r²SCAN+rVV10": 0.63, "r²SCAN": 0.61, "PBEsol": 0.68, "LDA": 0.72, "HSE06": 0.51}, "d33_pm_per_V": {"r²SCAN+rVV10": -1.5, "r²SCAN": -1.0, "PBEsol": -1.3, "LDA": -2.0, "HSE06": -1.1}, "d31_pm_per_V": {"r²SCAN+rVV10": -3.4, "r²SCAN": -4.9, "PBEsol": -3.5, "LDA": -2.1, "HSE06": -5.3}, "d32_pm_per_V": {"r²SCAN+rVV10": -2.0, "r²SCAN": -2.0, "PBEsol": -2.1, "LDA": -2.0, "HSE06": -1.9}, "d15_pm_per_V": {"r²SCAN+rVV10": -2.3, "r²SCAN": -3.5, "PBEsol": -2.4, "LDA": -1.3, "HSE06": -3.9}, "d24_pm_per_V": {"r²SCAN+rVV10": 7.1, "r²SCAN": 6.9, "PBEsol": 8.2, "LDA": 8.2, "HSE06": 5.7}, "d33f_pm_per_V": {"r²SCAN+rVV10": -3.28, "r²SCAN": -3.1, "PBEsol": -3.22, "LDA": -3.48, "HSE06": -3.16}, "C11_C22_C33_GPa": {"r²SCAN+rVV10": [362, 381, 376], "r²SCAN": [336, 376, 374], "PBEsol": [345, 361, 359], "LDA": [383, 381, 374], "HSE06": [327, 379, 376]}, "C23_C13_C12_GPa": {"r²SCAN+rVV10": [136, 116, 141], "r²SCAN": [133, 106, 129], "PBEsol": [131, 114, 135], "LDA": [140, 129, 154], "HSE06": [132, 100, 124]}, "C44_C55_C66_GPa": {"r²SCAN+rVV10": [91, 85, 125], "r²SCAN": [89, 77, 118], "PBEsol": [84, 79, 117], "LDA": [89, 89, 127], "HSE06": [91, 74, 117]}, "Hill_bulk_and_shear_moduli_GPa": {"r²SCAN+rVV10": [211, 107], "r²SCAN": [201, 103], "PBEsol": [202, 100], "LDA": [220, 107], "HSE06": [198, 102]}, "gap_eV": {"r²SCAN+rVV10": 4.73, "r²SCAN": 4.76, "PBEsol": 4.15, "LDA": 4.1, "HSE06": 5.93}, "lattice_constants_A": {"r²SCAN+rVV10": [5.245, 5.026, 5.065], "r²SCAN": [5.264, 5.039, 5.081], "PBEsol": [5.242, 5.026, 5.063], "LDA": [5.193, 4.984, 5.018], "HSE06": [5.263, 5.043, 5.083]}, "what_explains_them_in_r²SCAN+rVV10": {"volume_per_cation_site_A3": 33.38, "density_g_per_cm3": 10.102, "by_element": {"Y": {"coordination": 6.7, "bond_A": 2.262, "bader_charge_e": 2.25, "mean_born_charge_e": 3.99, "shift_against_O_pm_per_MV_per_cm": 0.87, "shift_against_O_pm_per_percent_of_strain": -1.55}, "Hf": {"coordination": 6.6, "bond_A": 2.125, "bader_charge_e": 2.73, "mean_born_charge_e": 5.19, "shift_against_O_pm_per_MV_per_cm": 0.78, "shift_against_O_pm_per_percent_of_strain": -0.9}, "P": {"coordination": 4.0, "bond_A": 1.57, "bader_charge_e": 3.83, "mean_born_charge_e": 4.12, "shift_against_O_pm_per_MV_per_cm": -0.42, "shift_against_O_pm_per_percent_of_strain": -0.99}, "O": {"coordination": 3.2, "bond_A": 2.09, "bader_charge_e": -1.37, "mean_born_charge_e": -2.56}}, "largest_shear_stress_that_the_held_shape_leaves_GPa": 2.0, "anions'_mean_polar_shift_A": 0.258, "effective_polar_frequency_per_cm": 305, "ions'_part_of_the_permittivity_33": {"linear": 18.1, "between fields of ±1 MV/cm": 18.1}, "with_the_ions_clamped": {"e33_C_per_m2": 0.56, "C33_GPa": 446}, "ions'_part_of_e33_C_per_m2": {"linear": -1.79, "between strains of ±0.5%": -1.79}}}, "tetragonal (P4₂/nmc)": {"mean_static_permittivity": {"r²SCAN+rVV10": 41.1, "r²SCAN": 40.7, "PBEsol": 42.5, "LDA": 41.9, "HSE06": 35.1}, "static_permittivity's_principal_values": {"r²SCAN+rVV10": [22.3, 47.9, 53.1], "r²SCAN": [22.0, 36.4, 63.6], "PBEsol": [24.0, 49.7, 53.7], "LDA": [25.0, 47.9, 52.8], "HSE06": [21.8, 33.8, 49.8]}, "mean_optical_permittivity": {"r²SCAN+rVV10": 4.66, "r²SCAN": 4.63, "PBEsol": 5.06, "LDA": 5.12, "HSE06": 4.36}, "gap_eV": {"r²SCAN+rVV10": 5.06, "r²SCAN": 5.0, "PBEsol": 4.47, "LDA": 4.43, "HSE06": 6.16}, "lattice_constants_A": {"r²SCAN+rVV10": [5.178, 5.062, 5.059], "r²SCAN": [5.202, 5.079, 5.072], "PBEsol": [5.171, 5.063, 5.059], "LDA": [5.094, 5.019, 5.011], "HSE06": [5.194, 5.08, 5.073]}, "share_of_Hf_and_Zr_with_eight_bonds_of_those_that_vacancies_allow": {"r²SCAN+rVV10": 0.7, "r²SCAN": 0.47, "PBEsol": 0.6, "LDA": 1.0, "HSE06": 0.47}, "no_value": {"r²SCAN+rVV10": "It's unstable against some strain, so nothing that rests on its stiffness is given."}, "what_explains_them_in_r²SCAN+rVV10": {"volume_per_cation_site_A3": 33.15, "density_g_per_cm3": 10.171, "by_element": {"Y": {"coordination": 7.8, "bond_A": 2.311, "bader_charge_e": 2.26, "mean_born_charge_e": 3.96, "shift_against_O_pm_per_MV_per_cm": 1.9}, "Hf": {"coordination": 6.5, "bond_A": 2.126, "bader_charge_e": 2.74, "mean_born_charge_e": 5.24, "shift_against_O_pm_per_MV_per_cm": 2.28}, "P": {"coordination": 4.0, "bond_A": 1.561, "bader_charge_e": 3.87, "mean_born_charge_e": 4.07, "shift_against_O_pm_per_MV_per_cm": -2.02}, "O": {"coordination": 3.2, "bond_A": 2.095, "bader_charge_e": -1.38, "mean_born_charge_e": -2.58}}, "largest_shear_stress_that_the_held_shape_leaves_GPa": 0.4, "anions'_mean_tetragonal_shift_along_a_b_c_A": [0.28, 0.08, 0.05], "effective_polar_frequency_per_cm": 207, "ions'_part_of_the_permittivity_33": {"linear": 47.9, "between fields of ±1 MV/cm": 50.9}}}, "monoclinic (P2₁/c)": {"mean_static_permittivity": {"r²SCAN+rVV10": 17.0, "r²SCAN": 17.4, "PBEsol": 17.9, "LDA": 17.0, "HSE06": 16.8}, "static_permittivity's_principal_values": {"r²SCAN+rVV10": [14.6, 17.4, 19.1], "r²SCAN": [14.9, 17.8, 19.5], "PBEsol": [15.3, 18.2, 20.0], "LDA": [14.5, 17.5, 19.2], "HSE06": [14.6, 17.1, 18.7]}, "mean_optical_permittivity": {"r²SCAN+rVV10": 4.45, "r²SCAN": 4.43, "PBEsol": 4.82, "LDA": 4.85, "HSE06": 4.16}, "Hill_bulk_and_shear_moduli_GPa": {"r²SCAN+rVV10": [213, 86]}, "gap_eV": {"r²SCAN+rVV10": 4.66, "r²SCAN": 4.69, "PBEsol": 4.05, "LDA": 3.97, "HSE06": 5.84}, "lattice_constants_A": {"r²SCAN+rVV10": [5.337, 5.116, 5.157], "r²SCAN": [5.352, 5.131, 5.17], "PBEsol": [5.324, 5.114, 5.17], "LDA": [5.268, 5.066, 5.133], "HSE06": [5.351, 5.142, 5.17]}, "what_explains_them_in_r²SCAN+rVV10": {"angles_deg": [90.0, 90.0, 99.1], "volume_per_cation_site_A3": 34.76, "density_g_per_cm3": 9.702, "by_element": {"Y": {"coordination": 6.7, "bond_A": 2.247, "bader_charge_e": 2.24, "mean_born_charge_e": 3.91, "shift_against_O_pm_per_MV_per_cm": 0.48}, "Hf": {"coordination": 6.5, "bond_A": 2.119, "bader_charge_e": 2.72, "mean_born_charge_e": 5.1, "shift_against_O_pm_per_MV_per_cm": 0.53}, "P": {"coordination": 4.0, "bond_A": 1.556, "bader_charge_e": 3.86, "mean_born_charge_e": 3.9, "shift_against_O_pm_per_MV_per_cm": -0.12}, "O": {"coordination": 3.2, "bond_A": 2.087, "bader_charge_e": -1.37, "mean_born_charge_e": -2.51}}, "largest_shear_stress_that_the_held_shape_leaves_GPa": 0.2, "effective_polar_frequency_per_cm": 343, "ions'_part_of_the_permittivity_33": {"linear": 13.0, "between fields of ±1 MV/cm": 13.0}}}}, "changes": {"from": "HfO2, stress-free", "the polar phase's mean static permittivity": {"r²SCAN+rVV10": 0.4, "r²SCAN": 0.5, "PBEsol": 0.4, "LDA": 0.3, "HSE06": 0.7, "methods_agree_on_the_sign": "yes"}, "the polar phase's e33, in C/m²": {"r²SCAN+rVV10": 0.18, "r²SCAN": 0.13, "PBEsol": 0.19, "LDA": 0.18, "HSE06": 0.13, "methods_agree_on_the_sign": "yes"}, "the polar phase's d33 with its plane clamped, in pm/V": {"r²SCAN+rVV10": 0.14, "r²SCAN": 0.0, "PBEsol": 0.2, "LDA": 0.16, "HSE06": -0.05, "methods_agree_on_the_sign": "too close to tell"}, "the tetragonal phase's mean static permittivity": {"r²SCAN+rVV10": -38.5, "r²SCAN": -81.4, "PBEsol": -42.9, "LDA": -14.3, "HSE06": -46.2, "methods_agree_on_the_sign": "yes"}, "the monoclinic phase's mean static permittivity": {"r²SCAN+rVV10": -0.3, "r²SCAN": -0.2, "PBEsol": -0.3, "LDA": -0.5, "HSE06": -0.2, "methods_agree_on_the_sign": "too close to tell"}}, "r²SCAN+rVV10_structure_of_the_polar_phase": {"cell_A": [[10.491, 0.0, 0.0], [0.0, 10.052, 0.0], [0.0, 0.0, 10.13]], "fractional_positions": {"Y": "0.9874 0.9913 0.9967", "Hf": "0.9821 0.9901 0.5011; 0.0178 0.7571 0.7454; 0.0133 0.7560 0.2466; 0.9780 0.4752 0.9988; 0.9922 0.4836 0.4981; 0.0167 0.2536 0.7513; 0.0166 0.2553 0.2521; 0.7674 0.9848 0.7505; 0.7646 0.9972 0.2490; 0.7372 0.7562 0.0068; 0.7288 0.7710 0.4929; 0.7666 0.4915 0.2542; 0.7332 0.2587 0.0030; 0.7446 0.2616 0.5107; 0.4864 0.9887 0.0029; 0.4853 0.9996 0.5050; 0.5087 0.7561 0.7466; 0.5156 0.7602 0.2486; 0.4823 0.4867 0.0065; 0.4767 0.5018 0.4945; 0.5169 0.2539 0.7627; 0.5194 0.2588 0.2596; 0.2649 0.9869 0.7553; 0.2659 0.9885 0.2491; 0.2297 0.7512 0.9986; 0.2311 0.7590 0.4968; 0.2687 0.4858 0.7524; 0.2631 0.4891 0.2488; 0.2326 0.2562 0.0051; 0.2377 0.2521 0.4990", "P": "0.7686 0.5422 0.7115", "O": "0.8646 0.8344 0.8685; 0.8798 0.8477 0.6203; 0.8643 0.8576 0.3725; 0.8747 0.8451 0.1279; 0.9006 0.5556 0.7869; 0.8101 0.5924 0.5700; 0.9320 0.5905 0.3249; 0.8137 0.5811 0.0640; 0.8835 0.3209 0.8895; 0.9039 0.3426 0.6123; 0.8655 0.3574 0.3759; 0.8815 0.3557 0.1330; 0.9354 0.0746 0.7951; 0.8131 0.0830 0.5654; 0.9335 0.0894 0.3223; 0.8115 0.0910 0.0770; 0.6162 0.8760 0.8756; 0.6295 0.8984 0.6244; 0.6136 0.8982 0.3750; 0.6330 0.8919 0.1263; 0.6864 0.6425 0.7902; 0.5642 0.6650 0.5633; 0.6824 0.6624 0.3188; 0.5680 0.6567 0.0688; 0.6009 0.3731 0.8984; 0.6863 0.4182 0.6726; 0.6200 0.3976 0.3986; 0.6308 0.3938 0.1410; 0.6815 0.1463 0.8299; 0.5730 0.1728 0.5790; 0.6842 0.1629 0.3304; 0.5650 0.1528 0.0855; 0.3652 0.8500 0.8751; 0.3823 0.8572 0.6250; 0.3662 0.8565 0.3765; 0.3858 0.8532 0.1249; 0.4331 0.5895 0.8252; 0.3142 0.5948 0.5734; 0.4305 0.5906 0.3164; 0.3132 0.5858 0.0711; 0.3613 0.3513 0.8768; 0.4037 0.3656 0.6301; 0.3658 0.3585 0.3781; 0.3813 0.3504 0.1300; 0.4332 0.0862 0.8259; 0.3233 0.0940 0.5816; 0.4309 0.0932 0.3297; 0.3172 0.0849 0.0713; 0.1227 0.8822 0.8687; 0.1309 0.8893 0.6257; 0.1137 0.8926 0.3748; 0.1395 0.8820 0.1286; 0.1700 0.6464 0.8205; 0.0642 0.6554 0.5703; 0.1810 0.6565 0.3210; 0.0585 0.6549 0.0630; 0.1180 0.3930 0.8741; 0.1458 0.3872 0.6243; 0.1178 0.3911 0.3754; 0.1295 0.3986 0.1256; 0.1798 0.1509 0.8305; 0.0747 0.1519 0.5669; 0.1860 0.1576 0.3224; 0.0721 0.1654 0.0820"}}, "notes_on_the_results": {"doubts": ["In r²SCAN+rVV10, r²SCAN, PBEsol and HSE06 the tetragonal cell has distorted with the cell's own period, and only 47 to 70% of the Hf and Zr that could have eight bonds keep them. That can halve its permittivity. The other methods are in a less distorted form.", "In r²SCAN+rVV10 the tetragonal cell would deform if it were wholly free, so its permittivity is only that of a held cell. The other methods weren't tested for that."]}, "run_times": ["one phase's search with PET-MAD, and its r²SCAN+rVV10 relaxations in our DFT code, 6 runs (96 atoms): 244 to 439 s each on 8 vCPUs (AMD EPYC, Intel Xeon).", "r²SCAN+rVV10 relaxations and responses to fields and strains, for 3 phases, in our DFT code (96 atoms): 8,605 s on 16 vCPUs (Intel Xeon).", "the phases relaxed again in r²SCAN, in our DFT code, with steps from PET-MAD (96 atoms): 367 s on 8 vCPUs (Intel Xeon).", "r²SCAN relaxations and responses to fields and strains, for 3 phases, in our DFT code (96 atoms): 1,712 s on 16 vCPUs (AMD EPYC).", "the phases relaxed again in PBEsol, in our DFT code, with steps from PET-MAD (96 atoms): 290 s on 8 vCPUs (Intel Xeon).", "PBEsol relaxations and responses to fields and strains, for 3 phases, in our DFT code (96 atoms): 2,706 s on 16 vCPUs (AMD EPYC).", "the phases relaxed again in LDA, in our DFT code, with steps from PET-MAD (96 atoms): 262 s on 8 vCPUs (AMD EPYC).", "LDA relaxations and responses to fields and strains, for 3 phases, in our DFT code (96 atoms): 3,134 s on 16 vCPUs (AMD EPYC).", "HSE06 relaxations and responses to fields and strains, for 3 phases, in our DFT code (96 atoms): 535 s on one H100."]}